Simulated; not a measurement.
{"defect": "As in place of Ga (an antisite)", "place": "2.5 Å into the GaAs from interface 2, the lower As-terminated (001) face of GaAs under Al₂O₃", "stack": "Al₂O₃ on As-terminated GaAs(001)", "series": ["As on the Ga site of GaAs in a stack of Al₂O₃ on As-terminated GaAs(001), by its depth at interface 2, the lower As-terminated (001) face of GaAs under Al₂O₃"], "model": "The clean cell has 242 atoms and is 11.3 × 11.3 Å in the plane. It repeats 19 Å of GaAs and 12 Å of amorphous Al₂O₃, with no vacuum. The cell is a periodic stack of 19 Å of GaAs(001), at its own r²SCAN lattice in the plane, and 12 Å of amorphous Al₂O₃, of about 3.1 g/cm³. The channel's two faces have 12 As–Al and 4 As–H bonds, and 4 As–As between their own atoms. The film has just enough oxygen to close every shell. The learned potentials NEP89 and PET-MAD melted the film and cooled it over about 110 ps, with restraints that kept the faces' chosen bonds, the layers and a small dipole, and kept it from crystallising. It was chosen from several such quenches for a clean gap and a weak field in the channel, in r²SCAN. r²SCAN made and undid 24 defects in it, to let it settle, and relaxed its atoms and its period. A real interface has many local structures, and this is only one model. Its faces' As was allowed to bond to the film's metal but not to O, which sets a large dipole. Eight As atoms there are threefold. In HSE06 the film's bands, and probably its defects' levels with them, lie 1.0 eV lower against the channel than on a cation-terminated (001) face, and the barrier for electrons is 0.4 eV in place of 1.4. Measured barriers are nearer the latter.", "method": "Plane-wave PAW DFT in our DFT code, with waves that fade out about a cutoff of 510 eV and end at 561, the one k-point (¼, ¼, ¼) and 0.01 eV of Gaussian smearing. The meta-GGA r²SCAN and the screened hybrid HSE06 each relaxed all the atoms, at a fixed lattice. The learned potential PET-MAD, which knows no charge, relaxed 46 starts near this site and proposed 14 forms. Rough neutral single points, and then the relaxed states' orbitals, suggested which charges could be stable with the Fermi level between about -0.2 and 1.5 eV on HSE06's scale below. No charge past ±4 was tried, nor past ±2 in a cell that differs from the clean one only by an O atom or an added H. r²SCAN relaxed the likeliest forms, and some that were built by rule, with the charge +2, +1, 0, −1 or −2. In each charge that it held, it also relaxed any new form among the lowest two that another learned potential found from those forms and 32 or more distortions. That search had two rounds, whose starts and forms are counted together, repeats included. The second had more and other distortions, and handed up to twice as many forms to r²SCAN. HSE06 relaxed the lowest of them and further starts, with the charge +2, +1 or 0. Each charge's lowest state was then solved again, in every functional, with a free spin and a search for lower electronic states. A charge counts only if it stays at the defect. Its periodic images are removed by this study's own solution of Komsa and Pasquarello's model, with a Gaussian charge and a fitted dipole between layers of calculated permittivity, lined up at the far atoms. As a check, HSE06 relaxed each state again in a cell of twice the area, without that search. A layer's band edges are calculated apart, in the same functional on a k-mesh, and lined up by the potential at its inner atoms. They are the bulk material's, and lack a thin layer's confinement, though a monolayer's are those of the lone sheet. A crystal's have r²SCAN's shift from spin–orbit coupling, which nothing else has, and a glass's lie in the tails of its bands. No energy has vibrations or temperature.", "known_errors": "Against 10 measured levels of dangling bonds at Si and SiC under SiO₂, HSE06 was 0.58 eV off on average (28% of the gap). That failed our check, as it did no better between like cases than predicting no change. On Si its +1/0 levels were on average 0.31 eV too low (28%), and its 0/−1 levels 0.13 eV too high (12%). On SiC those of a C adatom over a second-layer C, which may not be the measured centre, were 2.01 eV too high (62%). Against 46 measured levels of main-group defects in bulk crystals, placed in the middle of such stacks' channels, HSE06 gave a value for 43, and was 0.13 eV off on average (7% of the gap). That missed our marks, but beat predicting no change between like cases. Against 24 measured levels of transition metals placed likewise, HSE06 was 0.18 eV off on average (13% of the gap). That passed our check. Against 9 measured levels in insulators, which are less surely assigned, HSE06 gave a value for 7, and was 0.54 eV off on average (8% of the insulator's calculated gap), mostly too low. That missed our marks, but beat predicting no change between like cases. Against 36 measured valence offsets at insulators, HSE06 was 0.73 eV off on average (36% of their size), mostly too low. That missed our marks, but beat predicting no change between like cases. HSE06's isotropic hyperfine couplings were a median of 22% from 9 measured ones. That missed our marks, but beat predicting no change between like cases. This stack's HSE06 barrier for holes from GaAs into amorphous Al₂O₃, as a mean over its interfaces, is 1.01 eV (36%) over the median of 3 laboratories' measurements, which span 0.7 eV. This stack's HSE06 barrier for electrons from the valence edge of GaAs into amorphous Al₂O₃, as a mean over its interfaces, is 1.87 eV (54%) under the median of 2 laboratories' measurements. A 4×4 k-mesh moved r²SCAN's formation energies of seven defects by up to 0.03 eV (about 1%) in a stack on Si that is 12 Å wide, and a Si vacancy's by 0.18 eV (about 5%) in one of 11 Å. The search for forms had one round unless the method says two, and it can miss a lower one, above all in a glass. After one round, a harder search put some charge over 0.1 eV lower in r²SCAN in 18 of 70 random defects, by 0.55 eV on average (19% of those formation energies) and up to 1.3. After two, a third round did so in 8 of 50 others, by 0.47 eV on average (23% of those formation energies) and up to 1.0. A state with fewer than two unpaired electrons had our DFT code's light search for lower electronic states, and its standard one lowered none of 180 such states. In 139 defects, VASP's r²SCAN levels on the same structures differed by 0.02 eV on average (0.8% of the first layer's HSE06 gap).", "conventions": "Edges, levels and orbitals count from each functional's own valence edge of GaAs, where that layer comes nearest to the defect. A formation energy has the Fermi level there, and exchanges atoms with grey As and α-Ga. A solid element has its r²SCAN structure, with rVV10 for As, a dense k-mesh, and no spin unless it's Cr, Mn, Fe, Co or Ni. A hybrid's energy for a metal is a doubtful zero, as the program often warned there of an unstable state, and its search lowered Co and Ni by 0.1 to 0.3 eV an atom. Atoms keep their numbers in the clean stack. The near atoms' places count from the defect's centre, with z across the layers. Each is at its periodic image nearest that, so a bond may cross the cell's edge. An IAO charge is an atom's charge in our DFT code's intrinsic atomic orbitals. A distortion includes any shift of whole layers against each other, which so small a cell can exaggerate.", "the_site_in_the_clean_stack_in_HSE06": {"atoms": [{"atom": "Ga15", "bonds_angstrom": ["As 2.426", "As 2.432", "As 2.489", "As 2.508"], "bond_angles_degrees": [93.5, 105.3, 105.4, 111.2, 113.0, 123.9], "iao_charge": 0.08}]}, "band_edges_eV": {"HSE06": {"GaAs": {"valence": 0.0, "conduction": 1.25}, "amorphous Al₂O₃": {"valence": -3.66, "conduction": 1.78}}, "HISS": {"GaAs": {"valence": 0.0, "conduction": 1.62}, "amorphous Al₂O₃": {"valence": -4.24, "conduction": 2.27}}, "TASK": {"GaAs": {"valence": 0.0, "conduction": 1.56}, "amorphous Al₂O₃": {"valence": -3.38, "conduction": 2.74}}, "r²SCAN": {"GaAs": {"valence": 0.0, "conduction": 0.85}, "amorphous Al₂O₃": {"valence": -3.06, "conduction": 1.31}}, "G₀W₀ from HSE06, in the bulk crystal, on HSE06's scale, with no like correction to the defect's levels": {"known_error": "G₀W₀'s edges aren't shown to be better than the hybrids'. It has no vertex terms or vibrations, its gap of Si is 1.41 eV, or 26% over the 1.12 measured at room temperature, and a start from r²SCAN made seven crystals' gaps 6 to 15% narrower.", "GaAs": {"valence": -0.58, "conduction": 0.91}}}, "lowest held charges as the Fermi level rises through the gap of GaAs": {"HSE06": ["+2", "0"], "HISS": ["+2", "+1", "0"], "TASK": ["0"], "r²SCAN": ["0"]}, "charge_transition_levels": [{"charges": "+2/+1", "eV": {"HSE06": 0.12, "HISS": 0.27, "TASK": -0.03, "r²SCAN": -0.13}, "against GaAs": {"in the gap": ["HSE06", "HISS"], "under the valence edge": ["TASK", "r²SCAN"]}, "in_HSE06": {"both_charges_can_be_the_lowest": false, "mass_weighted_distortion_angstrom_root_u": 4.3, "from the edges of GaAs, eV": {"over_valence": 0.12, "under_conduction": 1.13}, "from the edges of amorphous Al₂O₃, eV": {"over_valence": 3.78, "under_conduction": 1.66}, "at the fixed atoms of charge +2": {"vertical_level_eV": 0.43, "relaxation_energy_eV": 0.31}, "at the fixed atoms of charge +1": {"vertical_level_eV": -0.16, "relaxation_energy_eV": 0.28}, "eV in a cell of twice the area": 0.11}}, {"charges": "+2/0", "eV": {"HSE06": 0.12, "HISS": 0.32, "TASK": -0.1, "r²SCAN": -0.1}, "against GaAs": {"in the gap": ["HSE06", "HISS"], "under the valence edge": ["TASK", "r²SCAN"]}, "in_HSE06": {"both_charges_can_be_the_lowest": true, "mass_weighted_distortion_angstrom_root_u": 12.2, "note": "The two charges differ in their bonds, so the distortion and any relaxation energy include that rebonding, which may have a barrier.", "from the edges of GaAs, eV": {"over_valence": 0.12, "under_conduction": 1.13}, "from the edges of amorphous Al₂O₃, eV": {"over_valence": 3.78, "under_conduction": 1.66}, "eV in a cell of twice the area": 0.15}}, {"charges": "+1/0", "eV": {"HSE06": 0.12, "HISS": 0.36, "TASK": -0.17, "r²SCAN": -0.07}, "against GaAs": {"in the gap": ["HSE06", "HISS"], "under the valence edge": ["TASK", "r²SCAN"]}, "in_HSE06": {"both_charges_can_be_the_lowest": false, "mass_weighted_distortion_angstrom_root_u": 11.4, "note": "The two charges differ in their bonds, so the distortion and any relaxation energy include that rebonding, which may have a barrier.", "from the edges of GaAs, eV": {"over_valence": 0.12, "under_conduction": 1.13}, "from the edges of amorphous Al₂O₃, eV": {"over_valence": 3.78, "under_conduction": 1.66}, "at the fixed atoms of charge +1": {"vertical_level_eV": 0.67, "relaxation_energy_eV": 0.55}, "eV in a cell of twice the area": 0.19}}], "U = E(q+1) + E(q−1) − 2E(q), in eV, by q": {"+1": {"HSE06": 0.0, "HISS": 0.09, "TASK": -0.15, "r²SCAN": 0.06}}, "charge_states": [{"charge": "+2", "formation_energy_eV": {"HSE06": 1.42, "HISS": 1.27, "r²SCAN": 1.83}, "in_HSE06": {"net_spin_moment_mu_B": 0, "atoms": [{"atom": "As243", "bonds_angstrom": {"As7": 2.41, "As23": 2.426, "As4": 2.475, "As20": 2.535}, "bond_angles_degrees": [95.7, 105.0, 105.6, 112.2, 114.5, 120.5], "iao_charge": 0.31}], "new_bonds_angstrom": {"As4–As243": 2.48, "As7–As243": 2.41, "As20–As243": 2.53, "As23–As243": 2.43}, "largest_move_of_a_host_atom_angstrom": {"within 5 Å": 0.13, "beyond": 0.14}, "localised_orbitals": [{"eV": 0.36, "spin": "both", "filling": 0.0, "share_on_the_near_atoms": 0.7, "largest_shares": {"As20": 0.17, "As243": 0.12, "As7": 0.11, "As4": 0.11}}], "included_correction_for_periodic_images_eV": 0.16, "near_atoms_angstrom": {"As243": [-0.03, 0.12, 0.11], "As7": [1.58, -0.81, -1.42], "As4": [-1.04, 2.05, -1.06], "As20": [-1.7, -1.38, 1.29], "As23": [1.27, 1.45, 1.67], "Al185": [0.3, -1.22, -3.47], "Ga31": [-0.21, -2.81, 2.74], "Ga14": [2.71, 2.84, 0.24], "Ga16": [2.68, -2.89, -0.33], "As5": [0.67, 3.81, -0.87], "Ga32": [2.66, -0.14, 2.94], "O227": [-0.94, 0.0, -3.92], "Al224": [-1.0, 1.74, -3.51], "Ga29": [-0.36, 2.95, 2.88], "Ga28": [-3.07, 0.01, 2.88], "Ga12": [-3.23, -2.85, -0.19], "Ga10": [-3.24, 2.91, 0.14]}}, "change of HSE06's formation energy in a cell of twice the area, eV": 0.0}, {"charge": "+1", "formation_energy_eV": {"HSE06": 1.54, "HISS": 1.55, "r²SCAN": 1.7}, "in_HSE06": {"net_spin_moment_mu_B": 1, "atoms": [{"atom": "As243", "bonds_angstrom": {"As23": 2.435, "As7": 2.461, "As4": 2.496, "As20": 2.764}, "bond_angles_degrees": [91.9, 101.1, 106.5, 108.3, 118.4, 124.2], "iao_charge": 0.22}, {"atom": "As20", "bonds_angstrom": {"Ga31": 2.454, "Ga28": 2.456, "Ga12": 2.506, "As243": 2.764}, "bond_angles_degrees": [102.3, 107.2, 108.0, 112.3, 112.3, 113.9], "iao_charge": -0.07, "iao_charge_in_the_clean_stack": -0.09}], "new_bonds_angstrom": {"As4–As243": 2.5, "As7–As243": 2.46, "As20–As243": 2.76, "As23–As243": 2.43}, "largest_move_of_a_host_atom_angstrom": {"within 5 Å": 0.25, "beyond": 0.09}, "hirshfeld_spins": {"As20": 0.33, "As7": 0.12, "As4": 0.1, "As243": 0.09}, "hyperfine_couplings_MHz": [{"atom": "As243", "isotope": "As-75", "isotropic": 1848.0, "principal_values": [1808.8, 1831.7, 1903.5]}, {"atom": "As20", "isotope": "As-75", "isotropic": 339.3, "principal_values": [215.3, 216.1, 586.5]}, {"atom": "As4", "isotope": "As-75", "isotropic": 294.3, "principal_values": [257.4, 264.1, 361.4]}, {"atom": "As7", "isotope": "As-75", "isotropic": 5.3, "principal_values": [-38.9, -36.7, 91.4]}], "localised_orbitals": [{"eV": -0.13, "spin": "up", "filling": 1.0, "share_on_the_near_atoms": 0.69, "largest_shares": {"As20": 0.24, "As243": 0.12, "As7": 0.1, "As4": 0.09}}, {"eV": 0.62, "spin": "down", "filling": 0.0, "share_on_the_near_atoms": 0.69, "largest_shares": {"As20": 0.22, "As243": 0.11, "As7": 0.1, "As4": 0.09}}], "included_correction_for_periodic_images_eV": 0.04, "near_atoms_angstrom": {"As243": [-0.06, 0.11, -0.03], "As7": [1.73, -0.73, -1.5], "As23": [1.23, 1.42, 1.57], "As4": [-0.97, 2.16, -1.11], "As20": [-1.79, -1.52, 1.38], "Al185": [0.34, -1.19, -3.47], "Ga32": [2.62, -0.13, 2.89], "Ga14": [2.7, 2.84, 0.21], "Ga16": [2.7, -2.85, -0.37], "Ga31": [-0.26, -2.85, 2.77], "O227": [-0.93, 0.01, -3.9], "Al224": [-0.99, 1.77, -3.51], "Ga29": [-0.35, 2.9, 2.84], "As5": [0.74, 3.92, -0.92], "Ga28": [-3.1, -0.06, 2.88], "Ga10": [-3.17, 2.92, 0.11], "Ga12": [-3.25, -2.89, -0.12]}}, "change of HSE06's formation energy in a cell of twice the area, eV": -0.01, "higher_forms_without_the_electronic_search": {"r²SCAN": [{"eV_higher": 0.81, "net_spin_moment_mu_B": 1, "new_bonds_angstrom": {"As4–As243": 2.51, "As7–As243": 2.45, "As20–As243": 2.48}}]}}, {"charge": "0", "formation_energy_eV": {"HSE06": 1.66, "HISS": 1.91, "r²SCAN": 1.62}, "in_HSE06": {"net_spin_moment_mu_B": 0, "atoms": [{"atom": "As243", "bonds_angstrom": {"As23": 2.445, "As4": 2.49, "As20": 2.522}, "bond_angles_degrees": [91.0, 107.0, 110.8], "iao_charge": 0.13}], "new_bonds_angstrom": {"As4–As243": 2.49, "As7–Al117": 2.62, "As20–As243": 2.52, "As23–As243": 2.44}, "largest_move_of_a_host_atom_angstrom": {"within 5 Å": 1.06, "beyond": 0.43}, "included_correction_for_periodic_images_eV": -0.06, "near_atoms_angstrom": {"As243": [0.0, 0.0, 0.0], "As23": [1.21, 1.41, 1.59], "As4": [-1.02, 2.0, -1.07], "As20": [-1.72, -1.29, 1.32], "As7": [2.38, -0.96, -2.27], "Ga31": [-0.23, -2.77, 2.66], "Al185": [0.37, -1.24, -3.63], "Ga32": [2.63, -0.11, 2.87], "Ga14": [2.71, 2.8, 0.19], "As5": [0.67, 3.79, -0.88], "O227": [-0.98, -0.08, -3.85], "Al224": [-0.95, 1.69, -3.51], "Ga16": [2.86, -2.79, -0.59], "Ga29": [-0.34, 2.95, 2.83], "Ga28": [-3.1, 0.02, 2.88], "Ga12": [-3.2, -2.8, -0.14], "Ga10": [-3.17, 2.89, 0.09]}}, "change of HSE06's formation energy in a cell of twice the area, eV": 0.06, "higher_forms_without_the_electronic_search": {"r²SCAN": [{"eV_higher": 0.28, "net_spin_moment_mu_B": 0, "new_bonds_angstrom": {"As4–As243": 2.58, "As7–As243": 2.53, "As20–As243": 2.74, "As23–As243": 2.48}}, {"eV_higher": 0.63, "net_spin_moment_mu_B": 0, "new_bonds_angstrom": {"As7–As243": 2.42, "As20–As243": 2.51, "As23–As243": 2.46}}, {"eV_higher": 1.03, "net_spin_moment_mu_B": 0, "new_bonds_angstrom": {"As4–As243": 2.46, "As7–Al117": 2.67, "As20–As243": 2.51, "As23–As243": 2.42}}]}}], "to_add_to_HSE06's_formation_energies_eV": {"with Ga from GaAs that is in equilibrium with the element As": -0.93, "with As from GaAs that is in equilibrium with the element Ga": 0.93}, "charges_tried_and_not_held": {"r²SCAN": {"−1": "the charge or a change of bonds went elsewhere in the stack", "−2": "the charge or a change of bonds went elsewhere in the stack"}}, "agreement_of_the_functionals": {"formation_energies_of_one_sign": "3 of 3"}, "run_times": ["r²SCAN relaxation in our DFT code (242 atoms): 146 s on 16 vCPUs (AMD EPYC).", "search of the defect's forms with the learned potential PET-MAD, 2 runs (242 atoms): 194 to 256 s each on 16 vCPUs (AMD EPYC).", "r²SCAN single point with a search for lower states in our DFT code (242 atoms): 100 s on 32 vCPUs (AMD EPYC).", "r²SCAN rough single points on the proposed forms in our DFT code, 3 runs (242 atoms): 117 to 232 s each on 16 vCPUs (AMD EPYC, AMD EPYC 9755).", "r²SCAN relaxation in our DFT code, 18 runs (242 atoms): 13 to 41 s each on one H100.", "relaxations with a learned potential, and not DFT, 6 runs (242 atoms): 6 to 21 s each on one shared H100.", "r²SCAN single point with a search for lower states in our DFT code, 3 runs (242 atoms): 14 to 17 s each on one H100.", "HSE06 relaxation in our DFT code, 2 runs (242 to 484 atoms): 32 to 51 s each on one H200.", "HSE06 single point with a search for lower states in our DFT code (242 atoms): 48 s on one H200.", "HSE06 relaxation in our DFT code, 6 runs (242 to 484 atoms): 21 to 117 s each on one H100.", "HSE06 single point with a search for lower states in our DFT code, 6 runs (242 atoms): 47 to 60 s each on one H100.", "HISS single point with a search for lower states in our DFT code, 3 runs (242 atoms): 62 to 80 s each on one H100.", "HISS single point with a search for lower states in our DFT code (242 atoms): 74 s on one H200.", "TASK single point with a search for lower states in our DFT code, 3 runs (242 atoms): 14 to 18 s each on one H100.", "TASK single point with a search for lower states in our DFT code (242 atoms): 99 s on 32 vCPUs (AMD EPYC)."]}